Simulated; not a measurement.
{"formula": "K2SiF6", "space_group": "Fm-3m", "property": "orbital make-up of the electronic states", "method": {"name": "r²SCAN, with Löwdin's projections of the states", "program": "our DFT code", "known_error": "In our tests on 61 crystals, our DFT code and VASP agreed within 0.05 eV on a centre and 1 point on a share nine times in ten, but another choice of orbitals often changes a share by 10 to 60% of itself, and typically moves a centre by 0.1 eV, or by 0.3 for an early metal's d and 0.7 for a metal's p."}, "notes": ["Our DFT code projects the states on free atoms' orbitals, made orthogonal by Löwdin's method, and our own script averages over energy, so counts and shares are approximate.", "A shell's centre is the mean energy of the middle 80% of its filled states, over all its element's atoms, and its marks are the means around their 10% and 90% points. Its count includes its share of the bonds, so a formally empty shell has one too.", "What a shell has below the lowest energy that is counted, as in the 2s bands of N, O and F, is left out, so its count can be short.", "Energies are from the valence-band top, and states are counted down to −12 eV, or −17 for K 3p. A shell may have gaps between its marks, so its centre is a mean and needn't be a level. Weight in a distant band can pull a mark far out, and the centre too.", "The shares of the highest filled and the lowest empty state are means over any states that are degenerate with them. Those within 0.3 eV can differ, since a flatter band nearby can outweigh that state.", "The remaining notes are on the crystal's structure and ground state.", "The gap of a halide in r²SCAN is typically 25 to 35% too narrow, by our tests."], "caution": "Some of these results are doubtful; see the notes after them.", "structure": {"cell": {"a": 8.041}, "sites": [["K", "8c", 0.25, 0.25, 0.25], ["Si", "4a", 0, 0, 0], ["F", "24e", 0.2109, 0, 0]], "relaxed_in": "r²SCAN", "starting_structure": "a measured one from the Crystallography Open Database"}, "values": {"filled_shells": {"K 3p": {"electrons_per_atom": 6.0, "centre_eV": -9.13, "lower_mark_eV": -9.2, "upper_mark_eV": -9.0}, "Si 3p": {"electrons_per_atom": 0.6, "centre_eV": -3.73, "lower_mark_eV": -4.2, "upper_mark_eV": -3.5}, "F 2p": {"electrons_per_atom": 5.7, "centre_eV": -1.67, "lower_mark_eV": -4.0, "upper_mark_eV": -0.1}}, "shares_within_0.3_eV_of_the_valence_band_top_percent": {"F 2p": 100}, "shares_within_0.3_eV_of_the_conduction_band_bottom_percent": {"F 2p": 2, "the rest": 98}, "shares_of_the_highest_filled_state_percent": {"F 2p": 100}, "shares_of_the_lowest_empty_state_percent": {"F 2p": 1, "the rest": 99}}, "ground_state": {"method": "r²SCAN", "program": "our DFT code", "energy_above_hull_meV_per_atom": 0, "magnetic_order": "none"}, "notes_on_the_results": {"notes": ["The highest energy at which K 3p holds most of the states is −8.98 eV, and the next band begins 3.00 eV above that.", "The rest of the states lies in shells that aren't named, such as most elements' outer s, or in no orbital, as between the atoms. At the conduction-band bottom it is so large that the named shells are a poor description. Most metals' empty p shells aren't projected on, so their neighbours' counts and shares take in part of that weight."]}, "run_times": {"this_property": ["Our DFT code, r²SCAN single point with density of states (9 atoms, 6×6×6 k-mesh, 12×12×12 k-mesh for the density of states): 9 s on 4 vCPUs (AMD EPYC)."]}}